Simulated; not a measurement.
{"formula": "Fe3Co3Si2", "space_group": "R3m", "property": "phonon spectrum", "method": {"name": "harmonic phonons by finite displacements in r²SCAN", "program": "The DFT code for the forces and phonopy 4.13 for the interpolation, with our own scripts for the force constants and sums", "known_error": "In our tests on crystals that r²SCAN makes magnetic metals, the highest optical frequency at Γ, without any longitudinal shift, was typically 4% from the measured one and at worst 19% (12 crystals), but it gave a stable ferromagnet (hcp Co) a large imaginary mode in two programs."}, "notes": ["The force constants are from frozen waves at 4 distinct wavevectors, on a superlattice that is at least 7 Å across.", "The electrons are smeared by 0.15 eV, which weakens any anomaly that comes from the Fermi surface.", "On a superlattice under 10 Å across the displacements may be off by 5% or more, since it has few of the long waves on which they rest.", "The sums over the modes are given whether or not the crystal survives to each temperature, and leave out anharmonicity, thermal expansion, the electrons' part and the spins' part.", "The k-points can move a metal's low modes far: in our tests a denser mesh raised one by half in one metal, and made a large imaginary one real in another.", "An instability that the Fermi surface causes between the calculated wavevectors could be missed, as could a weak one to a uniform strain.", "The Debye temperature is that of a Debye spectrum with the same mean frequency, and can lie far from the usual one, which rests on the sound waves.", "The dispersion's lines are in the reciprocal axes of the conventional cell, and run from Γ up to the wave that doubles the primitive cell. A point with * is interpolated, which is least sure for the lowest branches, and can make a real mode imaginary. On a superlattice under 10 Å across, a low mode with * can be off by half or more, as one was in our test of HfVGe.", "Wavevectors q are in the reciprocal axes of the conventional cell.", "The remaining notes are on the crystal's structure and ground state.", "r²SCAN can give a metal moments that are too large, or that the real one lacks, and can choose the wrong order."], "structure": {"cell": {"a": 3.943, "c": 19.337}, "sites": [["Fe", "3a", 0, 0, 0], ["Fe", "3a", 0, 0, 0.1241], ["Fe", "3a", 0, 0, 0.4988], ["Co", "3a", 0, 0, 0.373], ["Co", "3a", 0, 0, 0.6244], ["Co", "3a", 0, 0, 0.8755], ["Si", "3a", 0, 0, 0.2483], ["Si", "3a", 0, 0, 0.7504]], "relaxed_in": "r²SCAN", "starting_structure": "a calculated one from the Materials Project"}, "values": {"has_imaginary_modes": false, "highest_frequency_cm-1": 373, "optical_frequencies_at_gamma_cm-1": [160, 160, 201, 201, 235, 256, 270, 272, 272, 279, 279, 284, 290, 293, 293, 333, 336, 336, 345, 345, 346], "frequencies_at_zone_boundary_cm-1": {"q = (0, 0, 3/2)": [95, 95, 96, 96, 172, 179, 231, 240, 242, 242, 247, 247, 286, 286, 292, 292, 302, 315, 338, 338, 347, 347, 355, 373], "q = (0, 1/2, 1)": [160, 160, 184, 184, 199, 201, 211, 215, 216, 231, 238, 260, 264, 265, 286, 288, 291, 298, 340, 342, 342, 363, 364, 367], "q = (1/2, 0, 1/2)": [169, 171, 172, 176, 205, 210, 213, 215, 218, 228, 248, 257, 262, 266, 277, 283, 289, 297, 346, 350, 352, 358, 361, 370]}, "dispersion_cm-1": {"(ζ, 0, 0)": {"ζ = 0": [0, 0, 0, 160, 160, 201, 201, 235, 256, 270, 272, 272, 279, 279, 284, 290, 293, 293, 333, 336, 336, 345, 345, 346], "ζ = 3/8*": [129, 147, 176, 204, 208, 212, 214, 221, 223, 229, 238, 245, 251, 263, 276, 294, 294, 306, 341, 344, 351, 356, 360, 365], "ζ = 3/4*": [127, 130, 141, 161, 190, 208, 221, 223, 226, 240, 247, 251, 263, 265, 281, 293, 298, 308, 343, 346, 350, 355, 356, 367], "ζ = 9/8*": [79, 90, 133, 137, 145, 216, 219, 227, 235, 243, 247, 266, 272, 277, 291, 293, 300, 310, 340, 340, 348, 351, 351, 365], "ζ = 3/2": [160, 160, 184, 184, 199, 201, 211, 215, 216, 231, 238, 260, 264, 265, 286, 288, 291, 298, 340, 342, 342, 363, 364, 367]}, "(ζ, ζ, 0)": {"ζ = 0": [0, 0, 0, 160, 160, 201, 201, 235, 256, 270, 272, 272, 279, 279, 284, 290, 293, 293, 333, 336, 336, 345, 345, 346], "ζ = 1/6*": [100, 122, 185, 186, 193, 205, 210, 224, 228, 230, 247, 257, 261, 263, 269, 290, 303, 309, 337, 344, 347, 353, 357, 360], "ζ = 1/4*": [139, 165, 202, 205, 208, 212, 213, 215, 218, 235, 242, 249, 251, 252, 263, 277, 304, 315, 345, 346, 349, 356, 360, 365], "ζ = 1/3*": [165, 180, 188, 193, 207, 211, 211, 220, 227, 229, 249, 253, 255, 260, 260, 263, 306, 310, 343, 347, 353, 357, 360, 365], "ζ = 1/2": [160, 160, 184, 184, 199, 201, 211, 215, 216, 231, 238, 260, 264, 265, 286, 288, 291, 298, 340, 342, 342, 363, 364, 367]}, "(0, 0, ζ)": {"ζ = 0": [0, 0, 0, 160, 160, 201, 201, 235, 256, 270, 272, 272, 279, 279, 284, 290, 293, 293, 333, 336, 336, 345, 345, 346], "ζ = 3/8*": [25, 25, 49, 152, 152, 207, 207, 231, 249, 268, 269, 269, 281, 281, 284, 293, 293, 299, 336, 336, 336, 346, 346, 350], "ζ = 3/4*": [49, 49, 95, 136, 136, 220, 220, 224, 234, 258, 263, 263, 283, 283, 291, 293, 293, 308, 337, 337, 344, 346, 346, 359], "ζ = 9/8*": [73, 73, 116, 116, 138, 206, 228, 233, 233, 247, 255, 255, 285, 285, 293, 293, 299, 313, 338, 338, 347, 347, 352, 369], "ζ = 3/2": [95, 95, 96, 96, 172, 179, 231, 240, 242, 242, 247, 247, 286, 286, 292, 292, 302, 315, 338, 338, 347, 347, 355, 373]}}, "density_of_states": {"bin_width_cm-1": 20, "percent_of_modes": [0, 0, 0, 0, 1, 1, 2, 3, 5, 5, 14, 10, 10, 9, 9, 4, 1, 18, 6]}, "mean_frequency_cm-1": 259, "mean_frequency_by_element_cm-1": {"Fe": 250, "Co": 232, "Si": 315}, "debye_temperature_of_the_mean_frequency_K": 497, "widest_gap_cm-1": 18, "branch_groups": [{"branches": 18, "range_cm-1": [0, 315], "kinetic_energy_percent": {"Co": 45, "Fe": 44, "Si": 11}}, {"branches": 6, "range_cm-1": [333, 373], "kinetic_energy_percent": {"Si": 68, "Fe": 18, "Co": 14}}], "zero_point_energy_meV_per_atom": 48.2, "vibrational_free_energy_meV_per_atom": {"50 K": 48, "100 K": 47, "200 K": 38, "298 K": 19, "600 K": -78, "1000 K": -265}, "vibrational_entropy_J_per_K_mol_atoms": {"50 K": 0.5, "100 K": 4.0, "200 K": 14.0, "298 K": 22.1, "600 K": 38.3, "1000 K": 50.8}, "isochoric_heat_capacity_J_per_K_mol_atoms": {"50 K": 1.8, "100 K": 9.4, "200 K": 18.7, "298 K": 21.8, "600 K": 24.1, "1000 K": 24.6}, "isochoric_specific_heat_at_298_K_J_per_g_K": 0.435, "mean_on_site_force_constant_N_per_m": {"Fe": 219, "Co": 199, "Si": 170}, "rms_displacement_along_one_axis_at_298_K_Å": {"Fe": 0.056, "Co": 0.057, "Si": 0.062}, "rms_displacement_along_one_axis_at_0_K_Å": {"Fe": 0.036, "Co": 0.037, "Si": 0.045}, "rms_displacement_by_axis_at_298_K_Å": {"Fe": {"c": 0.056, "perpendicular to c": 0.056}, "Co": {"c": 0.058, "perpendicular to c": 0.057}, "Si": {"c": 0.063, "perpendicular to c": 0.062}}}, "ground_state": {"method": "r²SCAN", "program": "dft", "energy_above_hull_meV_per_atom": 0, "magnetic_order": "ferromagnetic"}, "notes_on_the_results": {"notes": ["The zone's boundary is listed only where a wave doubles the cell. The softest mode there has 49% of its kinetic energy on Fe, 40% on Co and 12% on Si, and moves the atoms mostly perpendicular to c.", "The forces are those of its calculated ferromagnetic order at 0 K."]}, "run_times": {"this_property": ["r²SCAN single point, 57 runs (spin-polarised): from 85 s (8 atoms, 1,568 k-points) to 6.8 min (16 atoms, 784 k-points) on 16 vCPUs (Intel Xeon), summing to 3.6 h.", "phonopy, phonon spectrum and thermal properties from given force constants (8 atoms): 2 s on 4 vCPUs (AMD EPYC).", "phonopy, phonon density of states from given force constants (8 atoms): 1 s on 4 vCPUs (AMD EPYC).", "phonopy, phonon dispersion from given force constants (8 atoms): 1 s on 4 vCPUs (AMD EPYC).", "Together these used 57 vCPU-hours."]}}